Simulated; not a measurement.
{"formula": "Sb2F13", "space_group": "P-1", "property": "surface energy and work function", "of": {"face": "(0 1 2)", "terminations": ["F, with F at 0.23 Å, Sb at 1.36 Å, F at 1.44 Å, F at 1.55 Å and F at 2.75 Å beneath it as cut", "F, with F at 0.23 Å, F at 0.49 Å, Sb at 1.36 Å, F at 1.44 Å, F at 1.54 Å, F at 1.73 Å and F at 2.75 Å beneath it as cut"]}, "method": {"name": "r²SCAN+rVV10 on a slab", "program": "dft", "known_error": "In our r²SCAN tests on four faces of Fe and Ni, work functions were 0.25 to 1.0 eV too low, and Fe's mean surface energy matched measurement; other magnets' are untested."}, "notes": ["The slab was started in the crystal's magnetic order, and no other was tried at the face.", "The surface stress is rough: in our test on one face of a metal, it went from 0.8 to 1.9 N/m with the mesh and the thickness.", "Layers, chains or molecules can stay where the learned potential left them, with forces under the limit, so the outer atoms' moves are unsure.", "The cut isn't flat, but goes round some atoms.", "The cut breaks no bond between nearest neighbours.", "The slab's two sides differ, so its energy and stress are their means, and any pair of numbers is in the order of the terminations.", "The slab is bare and stoichiometric. A learned potential (PET-OMat) chose its cut and starting positions, from which r²SCAN+rVV10 relaxed it, with its middle held. A reconstruction may have been missed, and no other thickness was tried.", "The values leave out spin–orbit coupling.", "The remaining notes are on the crystal's structure and ground state.", "The crystal's molecules are separate and have unpaired electrons, so the run could miss a gap that needs those to stay on their own molecules, or the molecules to distort or pair up.", "Without a U, r²SCAN+rVV10 can turn an insulating oxide or halide with moments into a metal.", "r²SCAN+rVV10 can give a metal moments that are too large, or that the real one lacks, and can choose the wrong order."], "caution": "Some of these results are doubtful; see the notes after them.", "structure": {"cell": {"a": 4.911, "b": 6.611, "c": 7.251, "alpha": 69.18, "beta": 83.11, "gamma": 69.82}, "sites": [["Sb", "2i", 0.1529, 0.1239, 0.7233], ["F", "1a", 0, 0, 0], ["F", "2i", 0.1171, 0.8658, 0.6901], ["F", "2i", 0.2387, 0.7107, 0.3475], ["F", "2i", 0.1566, 0.3646, 0.8033], ["F", "2i", 0.298, 0.2365, 0.4723], ["F", "2i", 0.4172, 0.5189, 0.0797], ["F", "2i", 0.5193, 0.9443, 0.84]], "relaxed_in": "r²SCAN+rVV10", "starting_structure": "a calculated one from the Materials Project", "slab": {"atoms": 60, "thickness_A": 13.9, "surface_cell": {"a": 4.91, "b": 12.13, "gamma": 95.8}}}, "values": {"mean_surface_energy_J_per_m2": 0.15, "work_function_eV": [11.0, 10.61], "mean_tensile_surface_stress_averaged_over_directions_N_per_m": 0.0, "outer_atoms_move_out_from_slab_middle_A": [{"F": -0.19}, {"F": -0.17}]}, "ground_state": {"method": "r²SCAN+rVV10", "program": "dft", "energy_above_hull_meV_per_atom": 50, "magnetic_order": "ferromagnetic", "kind_of_order_is_decided_in_this_method": false}, "notes_on_the_results": {"notes": ["The work function lies outside the usual range, so it may be wrong.", "Another cut of this face gives 0.094 J/m², as the mean of its two sides.", "Another cut of this face gives 0.2 J/m².", "The remaining notes are on the crystal's structure and ground state.", "The crystal's relaxation moved far from the starting structure."]}, "run_times": {"this_property": ["The learned potential PET-OMat, first guess at the structure, which DFT may not use (15 atoms): 10 s on 4 vCPUs (AMD EPYC).", "The learned potential PET-OMat, screening and relaxations of candidate slabs, 4 runs: from 1.8 min (at most 96 atoms, 1 face) to 15 min (at most 96 atoms, 15 faces) on 16 vCPUs (AMD EPYC), summing to 27 min.", "r²SCAN+rVV10 relaxation in a fixed cell, 4 runs (spin-polarised, cell with vacuum): from 18 min (30 atoms, 48 k-points, 9 steps) to 4.8 h (60 atoms, 24 k-points, 26 steps) on 16 vCPUs, summing to 9.3 h.", "r²SCAN+rVV10 relaxation in a fixed cell (75 atoms, 20 k-points, spin-polarised, cell with vacuum, 16 steps): 5.1 h on 32 vCPUs (AMD EPYC).", "r²SCAN+rVV10 single point, 7 runs (spin-polarised): from 3.2 min (15 atoms, 1,045 k-points) to 74 min (60 atoms, 55 k-points, cell with vacuum) on 16 vCPUs, summing to 2.4 h.", "r²SCAN+rVV10 single point (75 atoms, 35 k-points, spin-polarised, cell with vacuum): 21 min on 32 vCPUs (AMD EPYC).", "r²SCAN+rVV10 relaxation in a fixed cell, with its SCF unconverged (75 atoms, 20 k-points, spin-polarised, cell with vacuum): 1.9 h on 16 vCPUs (AMD EPYC).", "Together these used 398 vCPU-hours.", "These runs were for 5 cuts of its faces together."]}}